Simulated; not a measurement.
{"formula": "NbCo4In", "space_group": "F-43m", "property": "magnetic ground state among collinear orders", "method": {"name": "r²SCAN", "program": "dft", "known_error": "On metals of V to Ni other than oxides and halides in our tests, it told rightly whether a magnet has a net moment or is an antiferromagnet in 82 of 96, made strong magnets' net moments 14% too large on average, and gave moments to 13 of 22 that have no magnetic order. Its competing phases and elements may have used any of our builds. Put on one zero, their energies agreed within 0.13 meV per atom in nine of ten, but about one magnetic run in fifty ended in another state."}, "notes": ["The moments are spins alone, and a site's is that within a sphere whose radius is about 0.4 of its atom's shortest bond.", "Moments that are too large can reverse the polarisation's sign, as they do in iron.", "r²SCAN puts the magnetic metals Cr, Fe and Co too low in energy beside many of their compounds, so one that has been made can seem unstable, most of all where that element is among its competing phases.", "In our tests r²SCAN made most magnetic metals' net moments too large, a few by over half. A weak moment can be several times too large, and even a large one may not be real."], "caution": "Some of these results are doubtful; see the notes after them.", "values": {"magnetic_order": "ferromagnetic", "kind_of_order_is_decided_in_this_method": true, "net_moment_μB_per_formula_unit": 6.07, "magnetisation_T": 0.89, "site_moments_μB": {"Nb": -0.46, "Co": 1.76}, "spin_polarisation_at_fermi_level_percent": -88, "list_of_orders": [{"order": "parallel spins", "energy_meV_per_magnetic_atom": 0}, {"order": "spins opposed in half of the Co–Co pairs at 2.40 Å and none at 2.43 Å", "energy_meV_per_magnetic_atom": 34}, {"order": "spins opposed in none of the Co–Co pairs at 2.40 Å and half at 2.43 Å", "energy_meV_per_magnetic_atom": 60}, {"order": "spins opposed in none of the Co–Co pairs at 2.40 Å and 2/3 at 2.43 Å", "energy_meV_per_magnetic_atom": 82}]}, "structure": {"cell": {"a": 6.834}, "sites": [["Nb", "4a", 0, 0, 0], ["Co", "16e", 0.6259, 0.6259, 0.6259], ["In", "4c", 0.25, 0.25, 0.25]], "relaxed_in": "r²SCAN", "starting_structure": "a calculated one from the Alexandria database"}, "ground_state": {"method": "r²SCAN", "program": "dft", "energy_above_hull_meV_per_atom": 79}, "notes_on_the_results": {"notes": ["By their coarse meshes of k-points, the list's energies can be several meV off.", "The polarisation is averaged over about 0.1 eV, and is negative since it favours the minority spin.", "The search of magnetic orders also led to another form, with space group R3m and 13.32 Å³ per atom, which is 3 meV per atom lower. That form is ferromagnetic, with moments of up to 1.78 μB within atomic spheres.", "The opposed moments on Nb are too small to count in the order's name, and over 0.5 μB they would make it ferrimagnetic.", "This is the lowest state, but for one that is told of below, found from nine collinear starts. The list's distances and energies, per Co, are from rougher runs with fewer k-points, on the structure relaxed from parallel spins. With the two compared states relaxed and with the full k-points, the best other state lies 15.4 meV per Co higher. The list leaves out further states, from +93 up.", "The best other state, which lay at +34 meV per Co in the rougher runs, has relaxed into a structure that differs from the ground state's by a strain of up to 2.3% and shifts of up to 0.07 Å. A start with parallel spins that is relaxed from there ends in another form, 3 meV per atom below the one whose results are given here. So the difference between the orders holds a change of structure, and isn't only a coupling of the spins."]}}